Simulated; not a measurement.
{"material": "TiAl on AlGaN₂(0001)", "family": "contacts to nitride semiconductors", "design": {"semiconductor": "AlGaN2", "face": "(0001)", "contact": "TiAl"}, "name": "TiAl on AlGaN₂(0001)", "semiconductor": "AlGaN2", "semiconductor_face": "(0001)", "contact": "TiAl", "contact_structure": "L1₀", "contact_space_group": "P4/mmm", "spin": "none, so any magnetic order is left out", "terminating_element": null, "segregated_element": null, "method": "Periodic cells of alternating semiconductor and contact, each with two interfaces and its own orientation of the contact, which takes the strain. The learned potential PET-MAD chose each cell's endings and arrangement. Our DFT code then relaxed all but the semiconductor's middle in r²SCAN (PAW, 480 eV). A barrier joins r²SCAN's Fermi level to the bulk's HSE06 band edges through the electrostatic potential in that middle, with spin–orbit coupling in the valence edge. It is the named face's, and the interface energy is the mean of that face's and the opposite one's. The interface energy is against the bulk semiconductor and the strained contact, whose strain energy is the learned potential's, at the chemical potentials given, which are in the middle of any range that is left free, and against the pure element for any added atoms. That with no reservoir has each cell at the potentials that favour it least, of those that the two crystals allow with the difference between the two mixed elements held as given. A relaxation has settled once its forces are under 0.12 eV/Å and the next step promises under 0.03 eV, or once they are under 0.35 eV/Å and two steps have gained under 0.03 eV.", "check_against_measurements": {"summary": "This method failed its comparison with measurements on such contacts. Against published electron barriers of 13 contacts on GaN and AlN, it was 1.16 eV off (root mean square), though studies of n-type and p-type layers differ by more than that among themselves. Within one study, the difference between two contacts was 1.00 eV off, which is worse than the 0.42 eV of predicting none. AlGaN₂, BN, most compounds and interface energies are unchecked. That comparison came before the search was made to favour stoichiometric faces, and a rerun of most of its cases was still worse than predicting none. The calculated gaps of GaN and AlN are 3.15 and 5.61 eV, against a measured 3.43 (Liu et al., MRS Proceedings) and 6.02 (Physical Review B 82, 075208, 2010). So these values are this method's, and aren't known to be a real contact's.", "properties": {}}, "notes": ["across this face the ordered alloy is a stack of pure planes, and each face is tried with only three of its four endings, so which parent compound's layer the contact meets, and a surplus of up to a plane, needn't be a preference", "on this polar face the barrier is rough, as the potential's slope in the semiconductor's middle is followed in a straight line to the face", "every interface is clean and at 0 K; the search lets the outer 3 to 4 Å of each crystal mix, which for a reactive metal can take up most or all of the contact, as that may be only 11 Å thick", "the search is short and can miss the lowest arrangement, and the barriers have no image lowering or band bending", "the k-mesh is shifted to leave out the zone's centre, so states at a band's very edge aren't sampled; a negative barrier means that the Fermi level lies in the band, and its size is rough", "VASP supplied the band edges' small steps from the k-mesh to the true extrema, and the spin–orbit shift", "the two mixed elements' chemical potentials differ as the energies of formation of AlN and GaN do, or as nearly as the contact allows", "in choosing the cells, any more or less N than a stoichiometric face has was priced at whichever end of the semiconductor's range of chemical potentials favours it least", "AlGaN₂ is an ordered crystal, which stands for the alloy with equal parts", "the search could add or remove outer atoms, so the element that meets the contact needn't be the one that usually ends this face"], "caution": "Some of these results are doubtful; see the notes after them.", "electron_barrier_eV": 1.46, "hole_barrier_eV": 2.73, "hse06_band_gap_eV": 4.18, "interface_energy_J_per_m2": -0.09, "interface_energy_with_no_reservoir_J_per_m2": -0.09, "values_are": "means over the cells", "cells_without_a_result": 0, "barrier_standard_error_eV": 0.21, "barrier_standard_error_is": "from these cells' scatter", "chemical_potentials_against_the_elements_eV": {"Al": -0.91, "Ga": 0.0, "N": -1.82, "Ti": 0.0}, "cells": [{"contact_face": "(001)", "contact_strains_percent": [-2.1, -3.1], "area_angstrom2": 60.0, "formula": "Al52Ga28N64Ti30", "electron_barrier_eV": 1.09, "hole_barrier_eV": 3.1, "interface_energy_J_per_m2": -0.08, "rough_electron_barrier_at_the_opposite_face_eV": 0.97, "k_mesh": [6, 2, 1], "largest_force_eV_per_angstrom": 0.071, "relaxation_settled": true, "thickest_mixed_layer_angstrom": 0.5, "contact_atoms": 54, "contact_atoms_over_3.6_angstrom_from_the_semiconductors": 28, "structure_from_the_learned_potential": {"lattice_angstrom": [[0.0, 5.448, 0.0], [-11.009, -2.724, 0.0], [0.113, 1.994, 36.242]], "species": ["Al", "Al", "Al", "Al", "Al", "Al", "Al", "Al", "N", "Ti", "Ti", "Ti", "Ti", "Ti", "Ti", "Ti", "N", "N", "N", "N", "N", "N", "N", "Ga", "Ga", "Ga", "Ga", "Ga", "Ga", "Ga", "N", "N", "N", "N", "N", "N", "N", "Al", "Al", "Al", "Al", "Al", "Al", "Al", "N", "N", "N", "N", "N", "N", "N", "Ga", "Ga", "Ga", "Ga", "Ga", "Ga", "Ga", "N", "N", "N", "N", "N", "N", "N", "Al", "Al", "Al", "Al", "Al", "Al", "Al", "N", "N", "N", "N", "N", "N", "N", "Ga", "Ga", "Ga", "Ga", "Ga", "Ga", "Ga", "N", "N", "N", "N", "N", "N", "N", "Al", "Al", "Al", "Al", "Al", "Al", "Al", "N", "N", "N", "N", "N", "N", "N", "Ga", "Ga", "Ga", "Ga", "Ga", "Ga", "Ga", "N", "N", "N", "N", "N", "N", "Al", "Al", "Al", "Al", "Al", "Al", "Al", "N", "N", "N", "N", "N", "N", "N", "N", "Ti", "Ti", "Ti", "Ti", "Ti", "Ti", "Ti", "Al", "Al", "Al", "Al", "Al", "Al", "Al", "Al", "Ti", "Ti", "Ti", "Ti", "Ti", "Ti", "Ti", "Ti", "Al", "Al", "Al", "Al", "Al", "Al", "Al", "Al", "Ti", "Ti", "Ti", "Ti", "Ti", "Ti", "Ti", "Ti"], "cartesian_positions_angstrom": [[-2.961, 4.075, -14.811], [-2.958, 1.369, -14.798], [-0.218, 1.349, -14.734], [-0.178, 4.01, -14.734], [-5.79, -1.394, -14.724], [-8.502, -1.382, -14.68], [-8.465, 1.33, -14.674], [-5.706, 1.354, -14.666], [-2.988, 3.851, -12.903], [-1.6, 2.577, -12.535], [-9.565, -0.019, -12.488], [-10.506, 2.72, -12.48], [-4.638, 2.795, -12.476], [-7.62, 2.717, -12.43], [-6.525, -0.036, -12.414], [-3.532, 0.153, -12.408], [-10.99, 2.712, -10.556], [-1.563, 2.711, -10.544], [-9.446, -0.011, -10.517], [-4.716, 2.73, -10.502], [-7.846, 2.715, -10.483], [-3.162, 0.028, -10.478], [-6.313, -0.001, -10.472], [-1.568, 4.54, -9.898], [-0.009, 1.796, -9.853], [-9.427, 1.797, -9.838], [-7.888, -0.919, -9.825], [-6.271, 1.813, -9.817], [-3.133, 1.837, -9.822], [-4.73, -0.906, -9.82], [-1.568, 4.54, -7.944], [-0.001, 1.811, -7.922], [-9.436, 1.811, -7.913], [-7.868, -0.91, -7.902], [-4.721, -0.908, -7.899], [-3.143, 1.824, -7.9], [-6.287, 1.816, -7.895], [-3.137, -0.001, -7.317], [-0.005, 5.444, -7.317], [-1.568, 2.732, -7.314], [-9.442, -0.004, -7.305], [-7.866, 2.721, -7.301], [-6.293, -0.002, -7.297], [-4.715, 2.726, -7.293], [-9.44, 0.0, -5.436], [-6.293, 0.0, -5.43], [-7.867, 2.724, -5.433], [-3.143, 0.0, -5.442], [-4.719, 2.725, -5.427], [-0.002, 0.0, -5.443], [-1.571, 2.727, -5.442], [-11.011, -0.909, -4.75], [-7.866, -0.908, -4.747], [-9.44, 1.816, -4.749], [-4.716, -0.905, -4.748], [-6.292, 1.817, -4.746], [-1.573, 4.541, -4.75], [-3.142, 1.816, -4.751], [-11.009, -0.908, -2.798], [-7.864, -0.908, -2.798], [-9.436, 1.816, -2.798], [-4.718, -0.908, -2.798], [-6.291, 1.816, -2.798], [-1.573, 4.54, -2.798], [-3.145, 1.816, -2.798], [-9.436, 0.0, -2.226], [-6.291, 0.0, -2.226], [-7.864, 2.724, -2.226], [-3.145, 0.0, -2.226], [-4.718, 2.724, -2.226], [0.0, 0.0, -2.226], [-1.573, 2.724, -2.226], [-9.436, 0.0, -0.334], [-6.291, 0.0, -0.334], [-7.864, 2.724, -0.334], [-3.145, 0.0, -0.334], [-4.718, 2.724, -0.334], [0.0, 0.0, -0.334], [-1.573, 2.724, -0.334], [-11.009, -0.908, 0.334], [-7.864, -0.908, 0.334], [-9.436, 1.816, 0.334], [-4.718, -0.908, 0.334], [-6.291, 1.816, 0.334], [-1.573, 4.54, 0.334], [-3.145, 1.816, 0.334], [-11.009, -0.908, 2.3], [-7.864, -0.908, 2.3], [-9.436, 1.816, 2.3], [-4.718, -0.908, 2.3], [-6.291, 1.816, 2.3], [-1.573, 4.54, 2.3], [-3.145, 1.816, 2.3], [-9.436, 0.0, 2.872], [-6.291, 0.0, 2.872], [-7.864, 2.724, 2.872], [-3.145, 0.0, 2.872], [-4.718, 2.724, 2.872], [0.0, 0.0, 2.872], [-1.573, 2.724, 2.872], [-9.437, -0.001, 4.78], [-6.292, 0.001, 4.779], [-7.864, 2.725, 4.778], [-3.147, 0.002, 4.777], [-4.72, 2.725, 4.78], [-0.001, 0.002, 4.777], [-1.574, 2.723, 4.781], [-11.009, -0.908, 5.418], [-7.862, -0.908, 5.417], [-9.437, 1.818, 5.412], [-4.718, -0.906, 5.414], [-6.293, 1.817, 5.416], [-1.573, 4.542, 5.411], [-3.148, 1.816, 5.417], [-1.572, 4.542, 7.391], [-9.44, 1.816, 7.395], [-4.714, -0.91, 7.4], [-7.859, -0.909, 7.411], [-3.149, 1.815, 7.414], [-6.297, 1.814, 7.407], [-4.728, 2.728, 7.945], [-6.281, -0.002, 7.948], [-3.14, -0.008, 7.948], [-1.575, 2.736, 7.937], [-7.874, 2.719, 7.949], [-0.003, 5.439, 7.947], [-9.43, 0.009, 7.94], [-11.008, -0.908, 7.416], [-0.012, 5.435, 9.853], [-4.75, 2.728, 9.858], [-3.128, -0.013, 9.857], [-6.261, -0.007, 9.862], [-1.582, 2.745, 9.849], [-7.898, 2.714, 9.861], [-9.42, 0.014, 9.853], [-11.01, -0.893, 10.565], [-3.154, 1.828, 10.582], [-6.324, 1.822, 10.667], [-7.847, -0.901, 10.621], [-4.68, -0.896, 10.726], [-9.473, 1.835, 10.766], [-1.562, 4.567, 10.792], [-0.078, 3.325, 13.039], [-2.936, 3.334, 13.052], [-0.121, 0.602, 13.102], [-5.717, 3.352, 13.097], [-5.52, 0.629, 13.112], [-8.258, 0.619, 13.072], [-2.818, 0.611, 13.109], [-8.43, -2.104, 13.113], [-1.486, 4.687, 15.168], [-4.252, -0.753, 15.198], [-7.013, -0.748, 15.214], [-9.757, -0.749, 15.211], [-1.475, 1.976, 15.213], [-4.205, 1.978, 15.217], [-6.956, 1.974, 15.21], [-9.724, 1.964, 15.179], [-0.104, 3.338, 17.313], [-2.855, 3.343, 17.322], [-5.609, 3.341, 17.321], [-8.363, 3.33, 17.311], [-0.104, 0.599, 17.31], [-2.853, 0.606, 17.322], [-5.606, 0.612, 17.32], [-8.361, 0.612, 17.312], [-1.464, 4.696, 19.455], [-4.27, -0.741, 19.449], [-7.026, -0.754, 19.427], [-9.746, -0.761, 19.414], [-1.468, 1.965, 19.409], [-4.228, 1.979, 19.427], [-6.965, 1.973, 19.424], [-9.699, 1.965, 19.423]]}, "structure_relaxed_in_r2scan": {"lattice_angstrom": [[0.0, 5.448, 0.0], [-11.009, -2.724, 0.0], [0.115, 1.963, 36.012]], "species": ["Al", "Al", "Al", "Al", "Al", "Al", "Al", "Al", "N", "Ti", "Ti", "Ti", "Ti", "Ti", "Ti", "Ti", "N", "N", "N", "N", "N", "N", "N", "Ga", "Ga", "Ga", "Ga", "Ga", "Ga", "Ga", "N", "N", "N", "N", "N", "N", "N", "Al", "Al", "Al", "Al", "Al", "Al", "Al", "N", "N", "N", "N", "N", "N", "N", "Ga", "Ga", "Ga", "Ga", "Ga", "Ga", "Ga", "N", "N", "N", "N", "N", "N", "N", "Al", "Al", "Al", "Al", "Al", "Al", "Al", "N", "N", "N", "N", "N", "N", "N", "Ga", "Ga", "Ga", "Ga", "Ga", "Ga", "Ga", "N", "N", "N", "N", "N", "N", "N", "Al", "Al", "Al", "Al", "Al", "Al", "Al", "N", "N", "N", "N", "N", "N", "N", "Ga", "Ga", "Ga", "Ga", "Ga", "Ga", "Ga", "N", "N", "N", "N", "N", "N", "Al", "Al", "Al", "Al", "Al", "Al", "Al", "N", "N", "N", "N", "N", "N", "N", "N", "Ti", "Ti", "Ti", "Ti", "Ti", "Ti", "Ti", "Al", "Al", "Al", "Al", "Al", "Al", "Al", "Al", "Ti", "Ti", "Ti", "Ti", "Ti", "Ti", "Ti", "Ti", "Al", "Al", "Al", "Al", "Al", "Al", "Al", "Al", "Ti", "Ti", "Ti", "Ti", "Ti", "Ti", "Ti", "Ti"], "cartesian_positions_angstrom": [[-2.961, 4.082, -14.768], [-2.966, 1.364, -14.76], [-0.247, 1.342, -14.657], [-0.174, 4.032, -14.656], [-5.784, -1.377, -14.656], [-8.502, -1.364, -14.592], [-8.461, 1.353, -14.585], [-5.685, 1.374, -14.591], [-2.968, 3.893, -12.88], [-1.674, 2.557, -12.524], [-9.612, 0.01, -12.469], [-10.317, 2.755, -12.51], [-4.631, 2.818, -12.432], [-7.531, 2.739, -12.411], [-6.605, -0.001, -12.414], [-3.652, 0.163, -12.43], [-10.972, 2.711, -10.579], [-1.559, 2.709, -10.528], [-9.456, -0.007, -10.488], [-4.716, 2.726, -10.455], [-7.849, 2.715, -10.457], [-3.169, 0.031, -10.486], [-6.323, 0.002, -10.457], [-1.563, 4.55, -9.943], [-0.01, 1.786, -9.871], [-9.43, 1.8, -9.839], [-7.896, -0.917, -9.834], [-6.276, 1.811, -9.818], [-3.13, 1.832, -9.839], [-4.736, -0.899, -9.836], [-1.567, 4.543, -7.94], [-0.002, 1.807, -7.904], [-9.438, 1.811, -7.885], [-7.87, -0.91, -7.877], [-4.721, -0.906, -7.88], [-3.141, 1.824, -7.883], [-6.289, 1.815, -7.866], [-3.135, -0.001, -7.33], [-0.007, 5.443, -7.324], [-1.567, 2.735, -7.33], [-9.444, -0.006, -7.312], [-7.866, 2.721, -7.304], [-6.294, -0.002, -7.302], [-4.714, 2.726, -7.304], [-9.44, -0.002, -5.422], [-6.292, -0.002, -5.415], [-7.866, 2.722, -5.416], [-3.141, -0.0, -5.433], [-4.716, 2.724, -5.416], [-0.003, -0.001, -5.43], [-1.57, 2.728, -5.433], [-11.012, -0.909, -4.76], [-7.866, -0.909, -4.755], [-9.441, 1.815, -4.758], [-4.714, -0.906, -4.758], [-6.29, 1.816, -4.755], [-1.573, 4.54, -4.759], [-3.14, 1.816, -4.762], [-11.009, -0.908, -2.798], [-7.864, -0.908, -2.798], [-9.436, 1.816, -2.798], [-4.718, -0.908, -2.798], [-6.291, 1.816, -2.798], [-1.573, 4.54, -2.798], [-3.145, 1.816, -2.798], [-9.436, 0.0, -2.226], [-6.291, 0.0, -2.226], [-7.864, 2.724, -2.226], [-3.145, 0.0, -2.226], [-4.718, 2.724, -2.226], [0.0, 0.0, -2.226], [-1.573, 2.724, -2.226], [-9.436, 0.0, -0.334], [-6.291, 0.0, -0.334], [-7.864, 2.724, -0.334], [-3.145, 0.0, -0.334], [-4.718, 2.724, -0.334], [0.0, 0.0, -0.334], [-1.573, 2.724, -0.334], [-11.009, -0.908, 0.334], [-7.864, -0.908, 0.334], [-9.436, 1.816, 0.334], [-4.718, -0.908, 0.334], [-6.291, 1.816, 0.334], [-1.573, 4.54, 0.334], [-3.145, 1.816, 0.334], [-11.009, -0.908, 2.3], [-7.864, -0.908, 2.3], [-9.436, 1.816, 2.3], [-4.718, -0.908, 2.3], [-6.291, 1.816, 2.3], [-1.573, 4.54, 2.3], [-3.145, 1.816, 2.3], [-9.436, 0.0, 2.872], [-6.291, 0.0, 2.872], [-7.864, 2.724, 2.872], [-3.145, 0.0, 2.872], [-4.718, 2.724, 2.872], [0.0, 0.0, 2.872], [-1.573, 2.724, 2.872], [-9.436, -0.002, 4.768], [-6.291, 0.001, 4.767], [-7.862, 2.726, 4.767], [-3.147, 0.003, 4.766], [-4.719, 2.724, 4.768], [0.0, 0.003, 4.766], [-1.573, 2.721, 4.768], [-11.008, -0.907, 5.433], [-7.861, -0.907, 5.432], [-9.436, 1.816, 5.423], [-4.718, -0.908, 5.428], [-6.292, 1.816, 5.431], [-1.574, 4.54, 5.42], [-3.148, 1.817, 5.433], [-1.572, 4.54, 7.376], [-9.438, 1.816, 7.381], [-4.715, -0.907, 7.39], [-7.856, -0.905, 7.402], [-3.152, 1.818, 7.406], [-6.296, 1.818, 7.397], [-4.731, 2.732, 7.976], [-6.278, 0.004, 7.975], [-3.138, -0.008, 7.965], [-1.577, 2.737, 7.965], [-7.874, 2.722, 7.968], [-0.003, 5.436, 7.961], [-9.426, 0.011, 7.968], [-11.007, -0.905, 7.408], [-0.01, 5.427, 9.843], [-4.76, 2.738, 9.874], [-3.118, -0.011, 9.85], [-6.245, 0.008, 9.87], [-1.584, 2.747, 9.86], [-7.904, 2.725, 9.856], [-9.408, 0.018, 9.865], [-11.009, -0.892, 10.562], [-3.158, 1.834, 10.597], [-6.338, 1.844, 10.701], [-7.836, -0.884, 10.643], [-4.668, -0.87, 10.753], [-9.472, 1.862, 10.783], [-1.559, 4.595, 10.816], [-0.077, 3.307, 13.002], [-2.917, 3.316, 13.02], [-0.113, 0.586, 13.035], [-5.688, 3.346, 13.06], [-5.536, 0.622, 13.071], [-8.274, 0.61, 13.036], [-2.833, 0.593, 13.052], [-8.407, -2.115, 13.06], [-1.49, 4.668, 15.082], [-4.274, -0.773, 15.144], [-7.03, -0.766, 15.175], [-9.755, -0.771, 15.162], [-1.47, 1.95, 15.18], [-4.198, 1.954, 15.179], [-6.937, 1.957, 15.158], [-9.704, 1.948, 15.112], [-0.096, 3.324, 17.208], [-2.85, 3.329, 17.218], [-5.614, 3.324, 17.22], [-8.367, 3.31, 17.216], [-0.097, 0.571, 17.207], [-2.85, 0.577, 17.214], [-5.61, 0.593, 17.224], [-8.368, 0.598, 17.218], [-1.456, 4.673, 19.342], [-4.284, -0.762, 19.301], [-7.04, -0.764, 19.271], [-9.756, -0.779, 19.278], [-1.463, 1.939, 19.218], [-4.216, 1.955, 19.275], [-6.954, 1.962, 19.284], [-9.685, 1.945, 19.293]]}}, {"contact_face": "(111)", "contact_strains_percent": [-3.1, -4.5], "area_angstrom2": 25.7, "formula": "Al20Ga12N28Ti13", "electron_barrier_eV": 1.48, "hole_barrier_eV": 2.7, "interface_energy_J_per_m2": -0.33, "rough_electron_barrier_at_the_opposite_face_eV": -0.36, "k_mesh": [6, 6, 1], "largest_force_eV_per_angstrom": 0.087, "relaxation_settled": true, "thickest_mixed_layer_angstrom": 1.0, "contact_atoms": 21, "contact_atoms_over_3.6_angstrom_from_the_semiconductors": 8, "structure_from_the_learned_potential": {"lattice_angstrom": [[0.0, 5.448, 0.0], [-4.718, -2.724, 0.0], [0.827, -1.331, 34.483]], "species": ["Al", "Ti", "Ti", "Al", "N", "Ti", "Ti", "Ti", "N", "N", "N", "Ga", "Ga", "Ga", "N", "N", "N", "Al", "Al", "Al", "N", "N", "N", "Ga", "Ga", "Ga", "N", "N", "N", "Al", "Al", "Al", "N", "N", "N", "Ga", "Ga", "Ga", "N", "N", "N", "Al", "Al", "Al", "N", "N", "N", "Ga", "Ga", "Ga", "Al", "N", "N", "N", "Al", "Al", "N", "N", "Ti", "Ti", "N", "Ti", "Ti", "Al", "Al", "Ti", "Al", "Ti", "Al", "Ti", "Al", "Ti", "Al"], "cartesian_positions_angstrom": [[-3.241, -0.816, -14.548], [-0.806, 0.398, -14.56], [-0.997, 3.107, -14.537], [-3.235, 1.758, -14.347], [-4.701, -0.908, -13.2], [-3.235, 3.502, -12.171], [-4.625, 0.852, -12.13], [-1.627, 1.057, -12.146], [-3.156, -0.008, -10.649], [-1.565, 2.72, -10.637], [-0.001, 0.007, -10.64], [-1.577, -0.906, -9.857], [-3.148, 1.812, -9.823], [-4.714, -0.917, -9.8], [-1.573, 4.54, -7.94], [-3.144, 1.814, -7.921], [0.001, 1.815, -7.907], [-0.003, 5.443, -7.299], [-1.574, 2.729, -7.3], [-3.141, -0.002, -7.298], [-3.145, 0.001, -5.444], [-0.002, -0.001, -5.444], [-1.575, 2.726, -5.445], [-4.719, -0.907, -4.741], [-1.573, 4.541, -4.738], [-3.146, 1.817, -4.74], [-4.718, -0.908, -2.798], [-1.573, 4.54, -2.798], [-3.145, 1.816, -2.798], [-3.145, 0.0, -2.226], [0.0, 0.0, -2.226], [-1.573, 2.724, -2.226], [-3.145, 0.0, -0.334], [0.0, 0.0, -0.334], [-1.573, 2.724, -0.334], [-4.718, -0.908, 0.334], [-1.573, 4.54, 0.334], [-3.145, 1.816, 0.334], [-4.718, -0.908, 2.3], [-1.573, 4.54, 2.3], [-3.145, 1.816, 2.3], [-3.145, 0.0, 2.872], [0.0, 0.0, 2.872], [-1.573, 2.724, 2.872], [-3.143, 0.004, 4.777], [-0.001, -0.003, 4.78], [-1.578, 2.726, 4.777], [-4.719, -0.905, 5.401], [-1.575, 4.539, 5.42], [-3.146, 1.816, 5.424], [-4.724, 2.753, 7.937], [-4.719, -0.904, 7.364], [-1.576, 4.537, 7.42], [-3.146, 1.815, 7.429], [-3.166, -0.016, 7.952], [-1.552, 2.712, 7.954], [-3.208, -0.046, 9.863], [-1.51, 2.682, 9.866], [-3.192, 1.829, 10.515], [-1.535, 4.538, 10.543], [-4.732, -2.63, 9.83], [-4.703, -0.863, 10.915], [-4.767, 1.792, 13.078], [-2.412, 0.516, 12.897], [-2.509, 3.238, 12.88], [-3.31, 1.845, 15.327], [-0.95, 3.2, 15.278], [-3.315, -0.87, 15.19], [-0.941, 0.483, 15.262], [-1.76, 1.842, 17.621], [-4.116, 0.465, 17.595], [-1.759, -0.867, 17.632], [-4.109, -2.235, 17.589]]}, "structure_relaxed_in_r2scan": {"lattice_angstrom": [[0.0, 5.448, 0.0], [-4.718, -2.724, 0.0], [0.934, -1.264, 34.477]], "species": ["Al", "Ti", "Ti", "Al", "N", "Ti", "Ti", "Ti", "N", "N", "N", "Ga", "Ga", "Ga", "N", "N", "N", "Al", "Al", "Al", "N", "N", "N", "Ga", "Ga", "Ga", "N", "N", "N", "Al", "Al", "Al", "N", "N", "N", "Ga", "Ga", "Ga", "N", "N", "N", "Al", "Al", "Al", "N", "N", "N", "Ga", "Ga", "Ga", "Al", "N", "N", "N", "Al", "Al", "N", "N", "Ti", "Ti", "N", "Ti", "Ti", "Al", "Al", "Ti", "Al", "Ti", "Al", "Ti", "Al", "Ti", "Al"], "cartesian_positions_angstrom": [[-3.271, -0.876, -14.563], [-0.846, 0.323, -14.464], [-1.016, 3.05, -14.524], [-3.25, 1.711, -14.397], [-4.677, -0.923, -13.176], [-3.184, 3.461, -12.219], [-4.703, 0.927, -12.177], [-1.641, 1.026, -12.158], [-3.163, 0.009, -10.577], [-1.566, 2.717, -10.582], [0.017, 0.026, -10.574], [-1.576, -0.897, -9.897], [-3.148, 1.818, -9.84], [-4.708, -0.9, -9.827], [-1.569, 4.545, -7.921], [-3.141, 1.822, -7.89], [0.003, 1.822, -7.879], [-0.001, 5.45, -7.316], [-1.57, 2.735, -7.315], [-3.136, 0.003, -7.315], [-3.141, 0.002, -5.427], [0.0, 0.001, -5.428], [-1.571, 2.73, -5.427], [-4.716, -0.905, -4.757], [-1.571, 4.543, -4.751], [-3.143, 1.819, -4.755], [-4.718, -0.908, -2.798], [-1.573, 4.54, -2.798], [-3.145, 1.816, -2.798], [-3.145, 0.0, -2.226], [0.0, 0.0, -2.226], [-1.573, 2.724, -2.226], [-3.145, 0.0, -0.334], [0.0, 0.0, -0.334], [-1.573, 2.724, -0.334], [-4.718, -0.908, 0.334], [-1.573, 4.54, 0.334], [-3.145, 1.816, 0.334], [-4.718, -0.908, 2.3], [-1.573, 4.54, 2.3], [-3.145, 1.816, 2.3], [-3.145, 0.0, 2.872], [0.0, 0.0, 2.872], [-1.573, 2.724, 2.872], [-3.15, 0.001, 4.755], [-0.008, -0.006, 4.758], [-1.585, 2.725, 4.756], [-4.727, -0.908, 5.418], [-1.584, 4.538, 5.439], [-3.153, 1.813, 5.44], [-4.74, 2.745, 7.96], [-4.736, -0.906, 7.354], [-1.595, 4.536, 7.398], [-3.163, 1.811, 7.401], [-3.183, -0.015, 7.985], [-1.575, 2.71, 7.979], [-3.23, -0.033, 9.872], [-1.55, 2.695, 9.858], [-3.232, 1.836, 10.573], [-1.564, 4.546, 10.584], [-4.758, -2.651, 9.827], [-4.757, -0.828, 10.897], [-4.781, 1.72, 13.05], [-2.364, 0.533, 12.91], [-2.547, 3.233, 12.893], [-3.252, 1.854, 15.341], [-0.889, 3.209, 15.3], [-3.247, -0.851, 15.231], [-0.868, 0.486, 15.261], [-1.644, 1.852, 17.596], [-4.007, 0.485, 17.628], [-1.654, -0.855, 17.656], [-4.009, -2.232, 17.611]]}}, {"contact_face": "(001)", "contact_strains_percent": [1.6, -5.1], "area_angstrom2": 68.5, "formula": "Al59Ga31N73Ti36", "electron_barrier_eV": 2.03, "hole_barrier_eV": 2.16, "interface_energy_J_per_m2": 0.21, "rough_electron_barrier_at_the_opposite_face_eV": -0.46, "k_mesh": [4, 4, 1], "largest_force_eV_per_angstrom": 0.112, "relaxation_settled": true, "thickest_mixed_layer_angstrom": 0.7, "contact_atoms": 63, "contact_atoms_over_3.6_angstrom_from_the_semiconductors": 36, "structure_from_the_learned_potential": {"lattice_angstrom": [[-6.291, 0.0, 0.0], [3.145, -10.896, 0.0], [-0.194, 4.711, 35.816]], "species": ["Al", "Al", "Al", "Al", "Al", "Al", "Al", "Al", "Al", "Ti", "Ti", "Ti", "Ti", "Ti", "Ti", "Ti", "Ti", "N", "N", "N", "N", "N", "N", "N", "N", "Ti", "Ga", "Ga", "Ga", "Ga", "Ga", "Ga", "Ga", "N", "N", "N", "N", "N", "N", "N", "N", "Al", "Al", "Al", "Al", "Al", "Al", "Al", "Al", "N", "N", "N", "N", "N", "N", "N", "N", "Ga", "Ga", "Ga", "Ga", "Ga", "Ga", "Ga", "Ga", "N", "N", "N", "N", "N", "N", "N", "N", "Al", "Al", "Al", "Al", "Al", "Al", "Al", "Al", "N", "N", "N", "N", "N", "N", "N", "N", "Ga", "Ga", "Ga", "Ga", "Ga", "Ga", "Ga", "Ga", "N", "N", "N", "N", "N", "N", "N", "N", "Al", "Al", "Al", "Al", "Al", "Al", "Al", "Al", "N", "N", "N", "N", "N", "N", "N", "N", "Ga", "Ga", "Ga", "Ga", "Ga", "Ga", "Ga", "Ga", "Al", "Al", "Al", "N", "N", "N", "N", "N", "N", "N", "N", "Al", "Al", "Al", "Al", "Al", "N", "Ti", "Ti", "N", "N", "N", "N", "Ti", "Ti", "N", "Ti", "Ti", "Ti", "N", "Ti", "Ti", "N", "N", "Al", "Al", "Al", "Al", "Al", "Al", "Al", "Al", "Al", "Ti", "Ti", "Ti", "Ti", "Ti", "Ti", "Ti", "Ti", "Ti", "Al", "Al", "Al", "Al", "Al", "Al", "Al", "Al", "Al", "Ti", "Ti", "Ti", "Ti", "Ti", "Ti", "Ti", "Ti", "Ti"], "cartesian_positions_angstrom": [[-2.461, -0.23, -14.31], [-2.058, -6.25, -14.307], [1.699, -7.425, -14.303], [-1.088, -2.636, -14.302], [-0.669, -8.697, -14.297], [0.318, -5.048, -14.294], [-3.169, -9.772, -14.289], [-3.494, -3.798, -14.268], [-4.916, -1.315, -14.264], [-0.041, -7.109, -12.164], [-1.504, -10.152, -12.159], [-1.554, -4.51, -12.167], [-3.131, -1.924, -12.151], [1.51, -9.798, -12.126], [-3.049, -7.45, -12.107], [0.012, -1.796, -11.977], [-4.698, -4.556, -11.959], [-0.013, -5.508, -10.704], [-1.623, -2.696, -10.702], [-4.669, -2.706, -10.701], [-3.15, -5.462, -10.658], [-6.276, -0.007, -10.652], [0.002, -10.864, -10.644], [-1.582, -8.175, -10.643], [1.59, -8.182, -10.633], [-0.011, -3.642, -9.944], [-1.585, -0.88, -9.845], [-1.588, -6.363, -9.831], [-0.011, -9.058, -9.831], [1.583, -6.388, -9.829], [-4.687, -0.902, -9.819], [-3.126, -3.644, -9.818], [-3.129, -9.107, -9.816], [-1.572, -0.907, -7.937], [1.571, -6.359, -7.928], [-1.574, -6.355, -7.925], [-0.002, -9.076, -7.924], [-4.714, -0.912, -7.921], [-3.144, -3.631, -7.92], [-3.143, -9.085, -7.915], [0.002, -3.632, -7.92], [-0.001, -5.435, -7.301], [-1.559, -2.726, -7.301], [0.003, -10.894, -7.3], [1.571, -8.175, -7.298], [-4.73, -2.731, -7.297], [0.0, -0.003, -7.299], [-3.147, -5.451, -7.299], [-1.572, -8.172, -7.296], [-1.574, -8.17, -5.443], [-3.148, -5.446, -5.447], [-4.717, -2.722, -5.442], [1.572, -8.171, -5.445], [-0.002, -5.45, -5.445], [-1.576, -2.72, -5.445], [-3.146, 0.002, -5.447], [-0.001, -0.002, -5.446], [-3.146, -9.08, -4.74], [1.571, -6.354, -4.74], [-0.001, -3.631, -4.744], [-0.001, -9.078, -4.74], [-1.574, -6.354, -4.74], [-3.146, -3.63, -4.74], [-4.718, -0.907, -4.74], [-1.574, -0.907, -4.74], [-3.145, -9.08, -2.798], [1.573, -6.356, -2.798], [0.0, -3.632, -2.798], [0.0, -9.08, -2.798], [-1.573, -6.356, -2.798], [-3.145, -3.632, -2.798], [-4.718, -0.908, -2.798], [-1.573, -0.908, -2.798], [-1.573, -8.172, -2.226], [-3.145, -5.448, -2.226], [-4.718, -2.724, -2.226], [1.573, -8.172, -2.226], [0.0, -5.448, -2.226], [-1.573, -2.724, -2.226], [-3.145, 0.0, -2.226], [0.0, 0.0, -2.226], [-1.573, -8.172, -0.334], [-3.145, -5.448, -0.334], [-4.718, -2.724, -0.334], [1.573, -8.172, -0.334], [0.0, -5.448, -0.334], [-1.573, -2.724, -0.334], [-3.145, 0.0, -0.334], [0.0, 0.0, -0.334], [-3.145, -9.08, 0.334], [1.573, -6.356, 0.334], [0.0, -3.632, 0.334], [0.0, -9.08, 0.334], [-1.573, -6.356, 0.334], [-3.145, -3.632, 0.334], [-4.718, -0.908, 0.334], [-1.573, -0.908, 0.334], [-3.145, -9.08, 2.3], [1.573, -6.356, 2.3], [0.0, -3.632, 2.3], [0.0, -9.08, 2.3], [-1.573, -6.356, 2.3], [-3.145, -3.632, 2.3], [-4.718, -0.908, 2.3], [-1.573, -0.908, 2.3], [-1.573, -8.172, 2.872], [-3.145, -5.448, 2.872], [-4.718, -2.724, 2.872], [1.573, -8.172, 2.872], [0.0, -5.448, 2.872], [-1.573, -2.724, 2.872], [-3.145, 0.0, 2.872], [0.0, 0.0, 2.872], [-1.579, -8.161, 4.781], [-3.166, -5.464, 4.773], [-4.718, -2.709, 4.759], [1.575, -8.187, 4.787], [0.005, -5.469, 4.774], [-1.58, -2.724, 4.834], [-3.157, 0.02, 4.778], [0.025, 0.011, 4.766], [-3.136, -9.076, 5.448], [1.569, -6.388, 5.46], [0.038, -3.661, 5.36], [-0.013, -9.056, 5.445], [-1.586, -6.349, 5.432], [-3.192, -3.664, 5.373], [-4.712, -0.904, 5.434], [-1.562, -0.846, 5.354], [-1.577, -2.72, 7.452], [-0.017, -5.437, 7.987], [0.042, -10.885, 7.947], [0.016, -3.629, 7.35], [-1.539, -0.888, 7.345], [-3.17, -3.632, 7.386], [-3.125, -9.108, 7.424], [1.562, -6.392, 7.454], [-0.028, -9.057, 7.438], [-1.611, -6.315, 7.403], [-4.7, -0.93, 7.419], [-3.186, -5.424, 8.036], [-4.726, -2.739, 8.014], [0.026, -0.022, 8.019], [-1.609, -8.115, 8.014], [1.589, -8.241, 8.027], [-3.285, -5.257, 9.928], [-1.345, -5.813, 10.61], [-4.156, -0.868, 10.363], [0.103, -0.215, 9.91], [-4.738, -2.742, 9.916], [1.697, -8.58, 9.91], [-1.762, -7.812, 9.908], [-0.035, -8.2, 10.822], [-2.862, -3.432, 10.992], [-2.298, -1.53, 11.081], [-3.806, -6.971, 10.876], [-2.509, -9.431, 10.904], [1.355, -10.527, 10.738], [-0.891, -3.931, 11.105], [1.014, -4.558, 10.641], [-0.296, -2.011, 11.022], [0.555, -6.389, 11.27], [-0.605, -10.039, 11.286], [-0.898, -3.985, 13.14], [-2.317, -1.48, 13.131], [0.502, -6.398, 13.211], [-0.571, -9.964, 13.212], [-4.752, -2.73, 13.178], [-2.03, -7.509, 13.196], [1.96, -8.837, 13.208], [-3.379, -5.142, 13.218], [0.141, -0.306, 13.231], [-2.829, -3.328, 15.176], [-0.384, -2.135, 15.179], [-4.211, -0.915, 15.228], [-1.422, -5.749, 15.237], [0.994, -4.554, 15.237], [-0.037, -8.175, 15.229], [-3.883, -6.96, 15.251], [1.343, -10.609, 15.238], [-2.475, -9.406, 15.251], [-4.754, -2.732, 17.32], [-2.302, -1.526, 17.324], [0.136, -0.328, 17.33], [-3.354, -5.137, 17.324], [-0.912, -3.93, 17.324], [-1.96, -7.566, 17.338], [0.486, -6.371, 17.338], [-0.561, -9.987, 17.337], [1.886, -8.798, 17.339], [-2.854, -3.288, 19.415], [-0.356, -2.173, 19.438], [-4.24, -0.889, 19.405], [-1.464, -5.716, 19.431], [1.041, -4.594, 19.415], [-0.052, -8.165, 19.446], [-3.867, -6.998, 19.413], [1.372, -10.622, 19.442], [-2.479, -9.392, 19.426]]}, "structure_relaxed_in_r2scan": {"lattice_angstrom": [[-6.291, 0.0, 0.0], [3.145, -10.896, 0.0], [-0.104, 4.693, 35.632]], "species": ["Al", "Al", "Al", "Al", "Al", "Al", "Al", "Al", "Al", "Ti", "Ti", "Ti", "Ti", "Ti", "Ti", "Ti", "Ti", "N", "N", "N", "N", "N", "N", "N", "N", "Ti", "Ga", "Ga", "Ga", "Ga", "Ga", "Ga", "Ga", "N", "N", "N", "N", "N", "N", "N", "N", "Al", "Al", "Al", "Al", "Al", "Al", "Al", "Al", "N", "N", "N", "N", "N", "N", "N", "N", "Ga", "Ga", "Ga", "Ga", "Ga", "Ga", "Ga", "Ga", "N", "N", "N", "N", "N", "N", "N", "N", "Al", "Al", "Al", "Al", "Al", "Al", "Al", "Al", "N", "N", "N", "N", "N", "N", "N", "N", "Ga", "Ga", "Ga", "Ga", "Ga", "Ga", "Ga", "Ga", "N", "N", "N", "N", "N", "N", "N", "N", "Al", "Al", "Al", "Al", "Al", "Al", "Al", "Al", "N", "N", "N", "N", "N", "N", "N", "N", "Ga", "Ga", "Ga", "Ga", "Ga", "Ga", "Ga", "Ga", "Al", "Al", "Al", "N", "N", "N", "N", "N", "N", "N", "N", "Al", "Al", "Al", "Al", "Al", "N", "Ti", "Ti", "N", "N", "N", "N", "Ti", "Ti", "N", "Ti", "Ti", "Ti", "N", "Ti", "Ti", "N", "N", "Al", "Al", "Al", "Al", "Al", "Al", "Al", "Al", "Al", "Ti", "Ti", "Ti", "Ti", "Ti", "Ti", "Ti", "Ti", "Ti", "Al", "Al", "Al", "Al", "Al", "Al", "Al", "Al", "Al", "Ti", "Ti", "Ti", "Ti", "Ti", "Ti", "Ti", "Ti", "Ti"], "cartesian_positions_angstrom": [[-2.506, -0.204, -14.298], [-2.112, -6.214, -14.282], [1.674, -7.411, -14.286], [-1.112, -2.61, -14.297], [-0.74, -8.662, -14.288], [0.285, -5.01, -14.293], [-3.201, -9.8, -14.279], [-3.521, -3.777, -14.259], [-4.946, -1.324, -14.263], [-0.06, -7.12, -12.15], [-1.527, -10.066, -12.13], [-1.54, -4.498, -12.144], [-3.132, -1.894, -12.134], [1.48, -9.805, -12.125], [-3.073, -7.465, -12.122], [0.021, -1.814, -11.986], [-4.725, -4.538, -11.981], [-0.025, -5.516, -10.667], [-1.628, -2.69, -10.68], [-4.656, -2.686, -10.665], [-3.148, -5.439, -10.58], [-6.266, -0.017, -10.561], [0.006, -10.857, -10.568], [-1.59, -8.185, -10.567], [1.597, -8.19, -10.558], [-0.003, -3.624, -9.962], [-1.582, -0.892, -9.869], [-1.594, -6.357, -9.854], [-0.008, -9.052, -9.844], [1.573, -6.371, -9.87], [-4.682, -0.906, -9.835], [-3.131, -3.625, -9.848], [-3.138, -9.113, -9.825], [-1.572, -0.91, -7.916], [1.568, -6.356, -7.918], [-1.577, -6.357, -7.905], [-0.002, -9.075, -7.896], [-4.711, -0.913, -7.894], [-3.146, -3.628, -7.907], [-3.144, -9.086, -7.884], [0.0, -3.632, -7.887], [-0.003, -5.437, -7.318], [-1.563, -2.728, -7.315], [0.005, -10.895, -7.312], [1.572, -8.169, -7.311], [-4.727, -2.732, -7.31], [0.001, -0.008, -7.31], [-3.15, -5.447, -7.32], [-1.573, -8.17, -7.305], [-1.574, -8.171, -5.424], [-3.148, -5.447, -5.435], [-4.716, -2.723, -5.425], [1.574, -8.17, -5.429], [-0.001, -5.452, -5.43], [-1.575, -2.721, -5.429], [-3.143, 0.002, -5.429], [-0.0, -0.003, -5.428], [-3.146, -9.081, -4.751], [1.572, -6.354, -4.75], [-0.001, -3.632, -4.756], [0.001, -9.078, -4.75], [-1.574, -6.354, -4.751], [-3.145, -3.631, -4.751], [-4.716, -0.908, -4.75], [-1.573, -0.909, -4.749], [-3.145, -9.08, -2.798], [1.573, -6.356, -2.798], [0.0, -3.632, -2.798], [0.0, -9.08, -2.798], [-1.573, -6.356, -2.798], [-3.145, -3.632, -2.798], [-4.718, -0.908, -2.798], [-1.573, -0.908, -2.798], [-1.573, -8.172, -2.226], [-3.145, -5.448, -2.226], [-4.718, -2.724, -2.226], [1.573, -8.172, -2.226], [0.0, -5.448, -2.226], [-1.573, -2.724, -2.226], [-3.145, 0.0, -2.226], [0.0, 0.0, -2.226], [-1.573, -8.172, -0.334], [-3.145, -5.448, -0.334], [-4.718, -2.724, -0.334], [1.573, -8.172, -0.334], [0.0, -5.448, -0.334], [-1.573, -2.724, -0.334], [-3.145, 0.0, -0.334], [0.0, 0.0, -0.334], [-3.145, -9.08, 0.334], [1.573, -6.356, 0.334], [0.0, -3.632, 0.334], [0.0, -9.08, 0.334], [-1.573, -6.356, 0.334], [-3.145, -3.632, 0.334], [-4.718, -0.908, 0.334], [-1.573, -0.908, 0.334], [-3.145, -9.08, 2.3], [1.573, -6.356, 2.3], [0.0, -3.632, 2.3], [0.0, -9.08, 2.3], [-1.573, -6.356, 2.3], [-3.145, -3.632, 2.3], [-4.718, -0.908, 2.3], [-1.573, -0.908, 2.3], [-1.573, -8.172, 2.872], [-3.145, -5.448, 2.872], [-4.718, -2.724, 2.872], [1.573, -8.172, 2.872], [0.0, -5.448, 2.872], [-1.573, -2.724, 2.872], [-3.145, 0.0, 2.872], [0.0, 0.0, 2.872], [-1.573, -8.168, 4.758], [-3.162, -5.45, 4.754], [-4.716, -2.721, 4.745], [1.571, -8.178, 4.77], [0.004, -5.453, 4.758], [-1.577, -2.726, 4.75], [-3.142, 0.008, 4.759], [0.007, 0.004, 4.749], [-3.138, -9.086, 5.44], [1.568, -6.366, 5.465], [0.002, -3.63, 5.419], [-0.009, -9.077, 5.453], [-1.582, -6.343, 5.425], [-3.15, -3.631, 5.425], [-4.713, -0.909, 5.426], [-1.566, -0.907, 5.421], [-1.568, -2.728, 7.968], [-0.026, -5.427, 7.995], [0.016, -10.923, 7.986], [0.005, -3.626, 7.359], [-1.554, -0.91, 7.365], [-3.149, -3.625, 7.371], [-3.122, -9.11, 7.391], [1.562, -6.39, 7.443], [-0.03, -9.074, 7.431], [-1.599, -6.321, 7.362], [-4.702, -0.916, 7.366], [-3.165, -5.419, 8.005], [-4.718, -2.723, 7.98], [0.027, -0.039, 7.999], [-1.61, -8.109, 7.982], [1.594, -8.245, 7.997], [-3.229, -5.274, 9.89], [-1.304, -5.826, 10.81], [-4.202, -0.998, 10.802], [0.109, -0.2, 9.882], [-4.703, -2.741, 9.844], [1.716, -8.582, 9.87], [-1.744, -7.793, 9.865], [-0.002, -8.175, 10.722], [-2.729, -3.427, 10.711], [-2.285, -1.515, 11.13], [-3.749, -6.952, 10.818], [-2.498, -9.435, 10.839], [1.342, -10.511, 10.837], [-0.825, -3.94, 11.131], [1.109, -4.472, 10.831], [-0.36, -2.009, 10.801], [0.624, -6.384, 11.214], [-0.595, -9.984, 11.214], [-0.857, -3.947, 13.113], [-2.265, -1.519, 13.114], [0.558, -6.406, 13.144], [-0.53, -9.952, 13.144], [-4.712, -2.73, 13.11], [-1.981, -7.514, 13.106], [2.009, -8.842, 13.109], [-3.303, -5.13, 13.12], [0.181, -0.335, 13.121], [-2.782, -3.33, 15.132], [-0.347, -2.132, 15.123], [-4.185, -0.923, 15.123], [-1.382, -5.746, 15.144], [1.064, -4.547, 15.128], [0.011, -8.175, 15.128], [-3.834, -6.972, 15.161], [1.399, -10.61, 15.144], [-2.429, -9.399, 15.151], [-4.712, -2.738, 17.201], [-2.26, -1.511, 17.21], [0.175, -0.337, 17.201], [-3.308, -5.138, 17.203], [-0.863, -3.936, 17.216], [-1.899, -7.556, 17.198], [0.531, -6.37, 17.205], [-0.504, -9.983, 17.199], [1.924, -8.812, 17.199], [-2.828, -3.257, 19.255], [-0.291, -2.191, 19.313], [-4.209, -0.864, 19.218], [-1.44, -5.698, 19.285], [1.098, -4.626, 19.266], [-0.006, -8.155, 19.309], [-3.815, -7.025, 19.193], [1.436, -10.625, 19.322], [-2.432, -9.394, 19.184]]}}, {"contact_face": "(001)", "contact_strains_percent": [-3.1, -6.8], "area_angstrom2": 42.8, "formula": "Al38Ga19N45Ti22", "electron_barrier_eV": 1.22, "hole_barrier_eV": 2.96, "interface_energy_J_per_m2": -0.15, "rough_electron_barrier_at_the_opposite_face_eV": 1.73, "k_mesh": [6, 4, 1], "largest_force_eV_per_angstrom": 0.119, "relaxation_settled": true, "thickest_mixed_layer_angstrom": 0.0, "contact_atoms": 40, "contact_atoms_over_3.6_angstrom_from_the_semiconductors": 21, "structure_from_the_learned_potential": {"lattice_angstrom": [[0.0, 5.448, 0.0], [-7.864, -2.724, 0.0], [-0.561, 1.171, 35.927]], "species": ["Al", "Al", "Al", "Al", "Al", "Al", "Ti", "Ti", "Ti", "Ti", "Ti", "N", "N", "N", "N", "N", "Ga", "Ga", "Ga", "Ga", "N", "N", "N", "N", "N", "Al", "Al", "Al", "Al", "Al", "N", "N", "N", "N", "N", "Ga", "Ga", "Ga", "Ga", "Ga", "N", "N", "N", "N", "N", "Al", "Al", "Al", "Al", "Al", "N", "N", "N", "N", "N", "Ga", "Ga", "Ga", "Ga", "Ga", "N", "N", "N", "N", "N", "Al", "Al", "Al", "Al", "Al", "N", "N", "N", "N", "N", "Ga", "Ga", "Ga", "Ga", "Ga", "Al", "N", "N", "N", "N", "Al", "Al", "Al", "Al", "N", "N", "N", "N", "N", "Ti", "Ti", "Ti", "Ti", "Ti", "N", "Al", "Al", "Al", "Al", "Al", "Al", "Ti", "Ti", "Ti", "Ti", "Ti", "Ti", "Al", "Al", "Al", "Al", "Al", "Al", "Ti", "Ti", "Ti", "Ti", "Ti", "Ti"], "cartesian_positions_angstrom": [[-7.378, -0.608, -14.255], [-2.068, -0.609, -14.257], [-2.119, 2.187, -14.256], [-7.33, 2.188, -14.256], [-4.725, 2.138, -14.207], [-4.721, -0.621, -14.196], [-1.364, 0.786, -12.061], [-0.205, 3.51, -12.056], [-3.291, 3.619, -12.023], [-6.152, -1.832, -12.026], [-4.722, 0.664, -11.771], [-6.461, 0.077, -10.856], [-2.977, 0.074, -10.856], [-4.718, 2.503, -10.828], [0.005, 5.438, -10.63], [-1.578, 2.714, -10.629], [-3.166, 1.796, -9.804], [-6.268, 1.799, -9.802], [-1.656, 4.537, -9.787], [-7.78, -0.911, -9.786], [-3.142, 1.809, -7.922], [-6.293, 1.809, -7.921], [-1.579, 4.545, -7.909], [-7.856, -0.903, -7.909], [-4.719, -0.911, -7.823], [-4.718, 2.786, -7.321], [-3.213, -0.027, -7.304], [-6.223, -0.028, -7.303], [-7.859, 2.72, -7.302], [-1.577, 2.72, -7.302], [-6.308, 0.008, -5.422], [-3.131, 0.008, -5.422], [-4.719, 2.706, -5.432], [0.001, 0.003, -5.443], [-1.576, 2.727, -5.443], [-7.864, -0.903, -4.749], [-4.719, -0.91, -4.774], [-6.288, 1.814, -4.747], [-1.574, 4.545, -4.749], [-3.15, 1.814, -4.747], [-7.864, -0.908, -2.798], [-4.718, -0.908, -2.798], [-6.291, 1.816, -2.798], [-1.573, 4.54, -2.798], [-3.145, 1.816, -2.798], [-6.291, 0.0, -2.226], [-3.145, 0.0, -2.226], [-4.718, 2.724, -2.226], [0.0, 0.0, -2.226], [-1.573, 2.724, -2.226], [-6.291, 0.0, -0.334], [-3.145, 0.0, -0.334], [-4.718, 2.724, -0.334], [0.0, 0.0, -0.334], [-1.573, 2.724, -0.334], [-7.864, -0.908, 0.334], [-4.718, -0.908, 0.334], [-6.291, 1.816, 0.334], [-1.573, 4.54, 0.334], [-3.145, 1.816, 0.334], [-7.864, -0.908, 2.3], [-4.718, -0.908, 2.3], [-6.291, 1.816, 2.3], [-1.573, 4.54, 2.3], [-3.145, 1.816, 2.3], [-6.291, 0.0, 2.872], [-3.145, 0.0, 2.872], [-4.718, 2.724, 2.872], [0.0, 0.0, 2.872], [-1.573, 2.724, 2.872], [-6.292, -0.0, 4.78], [-3.147, 0.002, 4.778], [-4.719, 2.725, 4.778], [-0.001, 0.003, 4.779], [-1.574, 2.724, 4.78], [-7.864, -0.906, 5.418], [-4.717, -0.907, 5.416], [-6.291, 1.817, 5.413], [-1.574, 4.542, 5.412], [-3.148, 1.817, 5.416], [-7.865, -2.732, 7.941], [-6.292, 1.816, 7.396], [-1.572, 4.54, 7.394], [-3.15, 1.816, 7.409], [-4.714, -0.908, 7.407], [-6.283, 0.007, 7.942], [-4.728, 2.723, 7.948], [-1.58, 2.732, 7.941], [-3.138, -0.002, 7.948], [-7.864, -0.907, 7.416], [-6.271, 0.007, 9.856], [-1.594, 2.733, 9.855], [-4.751, 2.722, 9.862], [-3.122, -0.005, 9.86], [-0.001, 1.832, 10.568], [-4.691, -0.895, 10.658], [-3.173, 1.829, 10.638], [-1.55, 4.558, 10.762], [-6.323, 1.832, 10.752], [-7.87, -2.736, 9.847], [-7.907, -2.132, 13.096], [-7.9, 0.595, 13.035], [-5.236, 0.601, 13.089], [-2.711, 3.325, 13.079], [-5.321, 3.324, 13.118], [-2.631, 0.601, 13.116], [-1.338, 1.961, 15.251], [-3.949, 1.955, 15.242], [-6.586, 1.952, 15.212], [-1.358, 4.677, 15.206], [-3.996, -0.77, 15.236], [-6.612, -0.765, 15.249], [-7.902, -2.13, 17.39], [-2.661, 0.589, 17.39], [-5.283, 0.589, 17.393], [-7.903, 0.599, 17.391], [-2.664, 3.327, 17.391], [-5.285, 3.32, 17.393], [-1.388, 1.961, 19.528], [-3.999, 1.951, 19.53], [-6.569, 1.951, 19.534], [-1.314, 4.685, 19.533], [-3.956, -0.772, 19.568], [-6.609, -0.772, 19.568]]}, "structure_relaxed_in_r2scan": {"lattice_angstrom": [[0.0, 5.448, 0.0], [-7.864, -2.724, 0.0], [-0.564, 1.15, 35.765]], "species": ["Al", "Al", "Al", "Al", "Al", "Al", "Ti", "Ti", "Ti", "Ti", "Ti", "N", "N", "N", "N", "N", "Ga", "Ga", "Ga", "Ga", "N", "N", "N", "N", "N", "Al", "Al", "Al", "Al", "Al", "N", "N", "N", "N", "N", "Ga", "Ga", "Ga", "Ga", "Ga", "N", "N", "N", "N", "N", "Al", "Al", "Al", "Al", "Al", "N", "N", "N", "N", "N", "Ga", "Ga", "Ga", "Ga", "Ga", "N", "N", "N", "N", "N", "Al", "Al", "Al", "Al", "Al", "N", "N", "N", "N", "N", "Ga", "Ga", "Ga", "Ga", "Ga", "Al", "N", "N", "N", "N", "Al", "Al", "Al", "Al", "N", "N", "N", "N", "N", "Ti", "Ti", "Ti", "Ti", "Ti", "N", "Al", "Al", "Al", "Al", "Al", "Al", "Ti", "Ti", "Ti", "Ti", "Ti", "Ti", "Al", "Al", "Al", "Al", "Al", "Al", "Ti", "Ti", "Ti", "Ti", "Ti", "Ti"], "cartesian_positions_angstrom": [[-7.368, -0.588, -14.198], [-2.079, -0.584, -14.197], [-2.122, 2.197, -14.203], [-7.326, 2.198, -14.205], [-4.725, 2.164, -14.165], [-4.724, -0.616, -14.172], [-1.384, 0.822, -12.051], [-0.184, 3.537, -12.05], [-3.301, 3.627, -12.017], [-6.144, -1.813, -12.012], [-4.71, 0.698, -11.834], [-6.439, 0.072, -10.814], [-2.991, 0.072, -10.815], [-4.719, 2.529, -10.768], [-0.003, 5.443, -10.571], [-1.568, 2.72, -10.57], [-3.175, 1.79, -9.822], [-6.26, 1.789, -9.822], [-1.653, 4.545, -9.801], [-7.781, -0.903, -9.801], [-3.144, 1.806, -7.911], [-6.292, 1.806, -7.911], [-1.581, 4.545, -7.893], [-7.855, -0.904, -7.893], [-4.718, -0.912, -7.786], [-4.718, 2.776, -7.334], [-3.206, -0.026, -7.314], [-6.229, -0.026, -7.314], [-7.857, 2.719, -7.316], [-1.578, 2.719, -7.316], [-6.309, 0.006, -5.409], [-3.127, 0.006, -5.409], [-4.718, 2.7, -5.419], [0.003, 0.001, -5.433], [-1.576, 2.725, -5.433], [-7.866, -0.906, -4.76], [-4.718, -0.913, -4.791], [-6.288, 1.812, -4.757], [-1.57, 4.542, -4.76], [-3.148, 1.812, -4.757], [-7.864, -0.908, -2.798], [-4.718, -0.908, -2.798], [-6.291, 1.816, -2.798], [-1.573, 4.54, -2.798], [-3.145, 1.816, -2.798], [-6.291, 0.0, -2.226], [-3.145, 0.0, -2.226], [-4.718, 2.724, -2.226], [0.0, 0.0, -2.226], [-1.573, 2.724, -2.226], [-6.291, 0.0, -0.334], [-3.145, 0.0, -0.334], [-4.718, 2.724, -0.334], [0.0, 0.0, -0.334], [-1.573, 2.724, -0.334], [-7.864, -0.908, 0.334], [-4.718, -0.908, 0.334], [-6.291, 1.816, 0.334], [-1.573, 4.54, 0.334], [-3.145, 1.816, 0.334], [-7.864, -0.908, 2.3], [-4.718, -0.908, 2.3], [-6.291, 1.816, 2.3], [-1.573, 4.54, 2.3], [-3.145, 1.816, 2.3], [-6.291, 0.0, 2.872], [-3.145, 0.0, 2.872], [-4.718, 2.724, 2.872], [0.0, 0.0, 2.872], [-1.573, 2.724, 2.872], [-6.291, 0.0, 4.766], [-3.146, 0.003, 4.766], [-4.717, 2.726, 4.765], [0.0, 0.004, 4.766], [-1.572, 2.724, 4.766], [-7.863, -0.904, 5.436], [-4.717, -0.906, 5.432], [-6.29, 1.817, 5.427], [-1.573, 4.541, 5.427], [-3.146, 1.818, 5.434], [-7.863, -2.729, 7.962], [-6.291, 1.818, 7.383], [-1.572, 4.542, 7.383], [-3.149, 1.821, 7.398], [-4.714, -0.904, 7.394], [-6.28, 0.01, 7.975], [-4.728, 2.728, 7.973], [-1.58, 2.735, 7.976], [-3.136, 0.002, 7.971], [-7.863, -0.901, 7.406], [-6.257, 0.008, 9.869], [-1.592, 2.732, 9.872], [-4.756, 2.731, 9.862], [-3.109, 0.006, 9.858], [0.012, 1.839, 10.587], [-4.662, -0.884, 10.686], [-3.179, 1.842, 10.663], [-1.537, 4.58, 10.793], [-6.326, 1.85, 10.781], [-7.863, -2.731, 9.843], [-7.911, -2.149, 13.05], [-7.904, 0.585, 13.006], [-5.244, 0.604, 13.053], [-2.713, 3.328, 13.042], [-5.322, 3.324, 13.078], [-2.638, 0.598, 13.071], [-1.341, 1.954, 15.199], [-3.942, 1.954, 15.19], [-6.58, 1.945, 15.142], [-1.37, 4.674, 15.133], [-4.013, -0.772, 15.182], [-6.624, -0.773, 15.198], [-7.912, -2.137, 17.315], [-2.664, 0.583, 17.313], [-5.289, 0.584, 17.311], [-7.91, 0.591, 17.319], [-2.665, 3.326, 17.319], [-5.292, 3.315, 17.311], [-1.417, 1.96, 19.462], [-4.013, 1.952, 19.412], [-6.563, 1.95, 19.419], [-1.295, 4.684, 19.462], [-3.946, -0.773, 19.485], [-6.627, -0.776, 19.478]]}}], "notes_on_the_results": {"notes": ["in cell 3 one or more of the contact's atoms have at least four N neighbours, as in their nitride, which the mixed layer's thickness can miss; the barrier is that of this reacted interface", "a negative interface energy may mean that the two crystals gain by reacting, or may come from where a free chemical potential was put in its range. The barrier is that of the arrangements found, and another search could give a different one"]}, "run_times": ["structure search with the learned potential PET-MAD, 6 runs (73 to 199 atoms): 401 to 908 s each on 16 vCPUs (AMD EPYC, Intel Xeon).", "r²SCAN relaxation in our DFT code, 4 runs (73 to 199 atoms): 99 to 512 s each on 16 vCPUs (AMD EPYC).", "r²SCAN single point in our DFT code (174 atoms): 620 s on 16 vCPUs (AMD EPYC).", "r²SCAN single point in our DFT code, 3 runs (73 to 199 atoms): 71 to 367 s each on 16 vCPUs (AMD EPYC, Intel Xeon)."]}